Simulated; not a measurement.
{"formula": "RuAsTe", "space_group": "P2_1/c", "property": "point defect", "of": {"defect": "Br on Te's site"}, "method": {"name": "r²SCAN supercell at one k-point, searched from several starting structures in PBEsol, corrected for its size, and set against HSE06's band edges", "program": "VASP 6.6.1, with our DFT code for the band edges and the permittivity, and pydefect 0.10.1 for the correction"}, "notes": ["Charges from +1 to −1 were calculated, in a supercell of 48 atoms whose images lie 9.5 Å apart. There, at one mean-value k-point, away from Γ, VASP relaxed ten defect structures with PBEsol, and then, with r²SCAN, the best at each charge that the defect held. A relaxation stops, often at its first step in the second functional, once it is predicted to gain under 4 meV more in the first or 8 meV in the second, and that gain is counted. One that runs out of steps may have up to 50 meV left. The size correction (after Kumagai and Oba) uses a static permittivity of 23 to 28 by axis.", "Br₂ is taken as no richer than at 1000 K and 1 bar, and all else is at 0 K.", "Only the nearest neighbours are listed, so longer bonds may be left out."], "caution": "Some of these results are doubtful; see the notes after them.", "structure": {"cell": {"a": 6.396, "b": 6.327, "c": 6.439, "beta": 113.39}, "sites": [["Ru", "4e", 0.215, 0.009, 0.2056], ["As", "4e", 0.1462, 0.1436, 0.8309], ["Te", "4e", 0.344, 0.6247, 0.134]], "relaxed_in": "r²SCAN", "starting_structure": "a calculated one from the Materials Project"}, "values": {"host_band_gap_eV": 1.64, "stable_charges": [1, 0], "further_charges_may_be_stable": true, "transition_levels": [{"charges": "+1/0", "above_valence_band_eV": 1.55, "below_conduction_band_eV": 0.09}], "formation_energy_with_fermi_level_at_valence_band_top_eV": {"+1": 0.19, "0": 1.74}, "formation_energy_with_fermi_level_in_mid_gap_eV": 1.01, "growth_for_these_energies": {"favours_the_defect": "most", "chemical_potentials_from_elements_at_0_K_eV": {"Br": -1.08, "Te": -0.75}, "in_equilibrium_with": ["Br₂ gas at 1000 K and 1 bar", "elemental Ru", "solid RuAs₂ from the Materials Project"]}, "unpaired_electrons": {"+1": 0, "0": 1}}, "ground_state": {"method": "r²SCAN", "program": "our DFT code", "energy_above_hull_meV_per_atom": 0, "magnetic_order": "none"}, "notes_on_the_results": {"notes": ["Aligned by the mean electrostatic potential, HSE06's valence-band top lies 0.35 eV below r²SCAN's, and its conduction-band bottom 0.22 eV above r²SCAN's, whose gap is 1.08 eV with the supercell's settings. These values leave out spin–orbit coupling, which narrows the ground state's gap by 0.04 eV. Unless it is said below, a deep level stays put while those edges move, so its depth changes by that edge's shift.", "At a charge of 0 the electron has a wide orbital made of the band's own states, so that electron's energy is counted from the conduction-band bottom, and moves with it from r²SCAN to HSE06.", "At a charge of +1, it has 3 Ru at 2.67 Å and 1 As at 2.93 Å, where Te had 3 Ru at 2.67 to 2.69 Å and 1 As at 2.71 Å. At a charge of 0, with one unpaired electron and 41% of the atoms' spin on three Ru, it has 3 Ru at 2.65 to 2.72 Å and 1 As at 2.90 Å, where Te had 3 Ru at 2.67 to 2.69 Å and 1 As at 2.71 Å.", "This method has missed carriers that trap themselves on low-spin Co in its oxides, so it may miss one on Ru here, and a level near a band edge may in truth be deeper. At a charge of −1 the extra electrons spread widely from each of the search's usual starting structures that settled in PBEsol, whose conduction band lies too low. So four distorted starting structures were relaxed again at a k-point where that band lies 0.30 eV higher. None gave a settled structure with those electrons localised in the gap. A DX centre isn't ruled out.", "With the Fermi level at the valence-band top, the formation energy is 3.42 eV at a charge of −1. By these runs that charge is never stable, and in a larger cell the defect may not keep it.", "The remaining notes are on the crystal's structure and ground state.", "Without spin–orbit coupling, a narrow gap in r²SCAN of a compound of Sb, Te, Hg or Tl can be too wide as well as too narrow."], "on_the_method": {"known_error": "Twenty donors' levels were 0.15 eV from measured ones on average, but the seven deeper than 0.1 eV were 0.4 off and the worst 1.4; formation energies were 0.5 eV off for Schottky and Frenkel pairs, nearly all in halides, and a like calculation of neutral oxygen vacancies was 0.8 eV off."}}, "run_times": {"this_property": ["Our DFT code, r²SCAN single point (12 atoms, 40 k-points): 11 s on 4 vCPUs (Intel Xeon 6975P-C).", "Our DFT code, HSE06 single point with band energies (12 atoms, 72 k-points, bands at 6 k-points): 6.1 min on 16 vCPUs (Intel Xeon).", "Our DFT code, r²SCAN single point with band energies (12 atoms, 80 k-points, bands at 4 k-points): 11 s on 4 vCPUs (Intel Xeon).", "Our DFT code, r²SCAN DFPT Γ-point phonons, permittivity and Born charges with their ground state (12 atoms, 96 k-points, further k-points of its own for the field's response): 6 s on one H100 GPU.", "pydefect, finite-size charge corrections, 10 runs: 2 to 3 s each on 4 vCPUs, summing to 23 s.", "Its runs, timed or not, include those on the perfect crystal, and any on an element, but not those behind its hull of competing phases."]}}